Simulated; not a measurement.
{"property": "binding energies and charge levels of a defect pair", "host": "bulk hexagonal BN", "formula": "BN", "space_group": "P6_3/mmc", "defect": "Al on a site of B next to a vacancy of N", "symbol": "Al_B–v_N", "method": "The defects' values and the gaps are calculated by DFT, and not measured. The main ones are the hybrid HSE06's, with PBE0's and r²SCAN's beside them where those were obtained. The program is the DFT code, a plane-wave PAW code, at 420 eV, with one mean-value k-point in each supercell. In every functional the cell is held at the measured lattice, and the host's sites and the distances between them are r²SCAN's. At each charge r²SCAN relaxed many starts in the small cell (sites, bonds made or broken, spins and random moves), and the best of those in the main cell. HSE06 then relaxed the best few at the charges that might be stable, with further starts where a carrier might settle on one atom. PBE0, whose gap is wider, relaxed HSE06's lowest states again. Charged cells have Kumagai and Oba's correction (Phys. Rev. B 89, 195205), by our own code, with the static permittivity. Band edges are the perfect crystal's in the same functional, a hybrid's from a coarse mesh plus r²SCAN's change to a fine one, and they aren't shifted to the measured gap. As a check of the size, r²SCAN's lowest structures were relaxed again in the large cell. There is no spin–orbit coupling, dispersion term or vibrational energy. Each run's spin is collinear and fixed. Open shells with no net spin were tried only on dangling bonds in a covalent crystal, or where some moments had turned over by themselves. Holes on separate anions were mostly tried only with parallel spins, so their net spin is undecided.", "known_error": "Against 60 measured levels of pairs, most of them in Si and none a deep one in an oxide, this method's HSE06 missed by 0.09 eV on average and by at most 0.42, so close levels or spins may be in the wrong order, and 14 of the 60 came out metastable or at or beyond a band's edge. Against 18 measured binding energies HSE06 missed by 0.21 eV on average and by at most 0.74, nearly always binding too strongly. Other functionals' values weren't checked against measurements. Levels in wide-gap oxides and nitrides are probably less sure, since they move with the share of exact exchange. The large cell moved about 95% of r²SCAN's levels and bindings by 0.09 eV or less, though it tends to move a layered host's further. Searching 61 defects again, with three times the random moves, found a lower state in HSE06 for 5 of them, by 0.2 to 0.5 eV, and at 7 of 183 stable charges.", "definitions": "The two parts are nearest neighbours of their kinds of site, and an interstitial lies beside its partner or on an atom beside it. A binding energy is the separate parts' energy less the pair's, so it's positive where they attract. At a fixed charge the parts share it in the cheapest way that their counted states allow, which may leave a hole (h⁺) or an electron (e⁻) to the crystal. At a given Fermi level each has its own stable charge, and electrons come and go at that level. A neutral defect is the lowest of its neutral state and its charged ones with their carriers given to the crystal, at the band's edge or self-trapped. Each charge has the lowest sites, shape and spin that were found for it, so a level may join states on unlike sites. Levels are thermodynamic. Stable charges, structures and unlabelled values are HSE06's. A level at or just beyond an edge is of a localised state, and may lie inside the real gap, above all where HSE06's is too narrow. Another functional's values are for the same charges, from its own valence band, and may lie outside its own gap. They're left out where no such state was obtained in it, or its lowest isn't counted. A state isn't counted if a carrier has over 30% of its weight spread on the far half of the atoms, so shallow, hydrogen-like levels are missing, and such a donor or acceptor shows as charged across the gap. Nor is one in which the host breaks down at an extreme charge, by joining its anions with more holes than the parts bring or by further atoms leaving their sites, though most that have a milder charge's shape do count, as do most pairs with v_O at +2. Such states weren't searched in full. A state's energy is its cell's less the perfect cell's, with its electrons exchanged at the valence band's top and no reservoir for its atoms. Its nearest atoms are in Å from its middle. An atom's moment is the spin in its share of the cell, which can be a neighbour's dangling bond's. A small v is a vacancy.", "notes_with_values_in_HSE06_unless_they_name_another_method": ["Some of these results are doubtful; see the notes after them."], "band_gap_eV": {"HSE06": 5.55, "PBE0": 6.3, "r2SCAN": 4.79}, "binding_energies": {"at_fixed_charge": [{"reaction": "Al_B(0) + v_N(+1) → Al_B–v_N(+1)", "binding_eV": {"HSE06": 2.5, "PBE0": 2.5, "r2SCAN": 2.43, "r2SCAN_in_the_large_cell": 2.47}}, {"reaction": "Al_B(0) + v_N(0) → Al_B–v_N(0)", "binding_eV": {"HSE06": 3.1, "PBE0": 3.11, "r2SCAN": 2.97, "r2SCAN_in_the_large_cell": 2.98}}, {"reaction": "Al_B(0) + v_N(-1) → Al_B–v_N(-1)", "binding_eV": {"HSE06": 3.41, "PBE0": 3.42, "r2SCAN": 3.27, "r2SCAN_in_the_large_cell": 3.26}}], "by_fermi_level_in_HSE06": [{"fermi_level": "the valence band's top", "reaction": "Al_B(0) + v_N(+1) → Al_B–v_N(+1)", "binding_eV": {"HSE06": 2.5}}, {"fermi_level": "mid-gap", "reaction": "Al_B(0) + v_N(+1) + e⁻ → Al_B–v_N(0)", "binding_eV": {"HSE06": 2.53}}, {"fermi_level": "the conduction band's bottom", "reaction": "Al_B(-2) + v_N(-1) → Al_B–v_N(-1) + 2 e⁻", "binding_eV": {"HSE06": 2.66}}], "between_neutral_defects_in_HSE06": {"binding_eV": {"HSE06": 3.1}, "with_their_carriers_in_the_crystal": []}}, "stable_charges_in_HSE06": [1, 0, -1], "charge_transition_levels": [{"transition": "(+1/0)", "above_valence_band_eV": {"HSE06": 2.75, "PBE0": 3.12, "r2SCAN": 2.2, "r2SCAN_in_the_large_cell": 2.19}, "below_conduction_band_in_HSE06_eV": 2.8}, {"transition": "(0/-1)", "above_valence_band_eV": {"HSE06": 3.98, "PBE0": 4.36, "r2SCAN": 3.46, "r2SCAN_in_the_large_cell": 3.5}, "below_conduction_band_in_HSE06_eV": 1.58}], "parts_alone": {"Al_B": {"stable_charges_in_HSE06": [0, -2], "charge_transition_levels": [{"transition": "(0/-2)", "above_valence_band_eV": {"HSE06": 5.18, "PBE0": 5.55, "r2SCAN": 4.59, "r2SCAN_in_the_large_cell": 4.57}, "below_conduction_band_in_HSE06_eV": 0.38}], "levels_of_metastable_charges_between": [{"transition": "(0/-1)", "above_valence_band_eV": {"HSE06": 5.2, "PBE0": 5.58, "r2SCAN": 4.56, "r2SCAN_in_the_large_cell": 4.53}, "below_conduction_band_in_HSE06_eV": 0.35}, {"transition": "(-1/-2)", "above_valence_band_eV": {"HSE06": 5.15, "PBE0": 5.53, "r2SCAN": 4.61, "r2SCAN_in_the_large_cell": 4.62}, "below_conduction_band_in_HSE06_eV": 0.4}]}, "v_N": {"stable_charges_in_HSE06": [1, 0, -1], "charge_transition_levels": [{"transition": "(+1/0)", "above_valence_band_eV": {"HSE06": 3.35, "PBE0": 3.73, "r2SCAN": 2.74, "r2SCAN_in_the_large_cell": 2.7}, "below_conduction_band_in_HSE06_eV": 2.2}, {"transition": "(0/-1)", "above_valence_band_eV": {"HSE06": 4.28, "PBE0": 4.66, "r2SCAN": 3.75, "r2SCAN_in_the_large_cell": 3.78}, "below_conduction_band_in_HSE06_eV": 1.27}]}}, "states": [{"method": "HSE06", "charge": 2, "stable_for_fermi_levels_eV": null, "net_spin_μB": 1, "structure": "One Al lies 0.95 Å from a 3-fold site of B, with 3 N at 1.76 to 1.99 Å. A 3-fold site of N is empty, 1.70 Å from the Al. Its largest moments, in μB, are 0.26 on B, 0.26 on B and 0.18 on Al.", "energy_eV": {"HSE06": 7.925}, "of_which_Kumagai_Oba_correction_eV": 1.313}, {"method": "HSE06", "charge": 1, "stable_for_fermi_levels_eV": [0.0, 2.75], "net_spin_μB": 0, "structure": "One Al lies 0.80 Å from a 3-fold site of B, with 3 N at 1.77 to 2.14 Å. A 3-fold site of N is empty, 1.46 Å from the Al.", "energy_eV": {"HSE06": 6.755}, "of_which_Kumagai_Oba_correction_eV": 0.329, "nearest_atoms": ["Al 0.00 -0.62 -0.39", "B -1.27 1.36 0.26", "B 1.28 1.36 0.26", "N 1.37 -1.61 0.16", "N -1.36 -1.61 0.17"]}, {"method": "HSE06", "charge": 0, "stable_for_fermi_levels_eV": [2.75, 3.98], "net_spin_μB": 1, "structure": "One Al lies 0.41 Å from a 3-fold site of B, with 2 N at 1.79 to 1.80 Å and 2 B at 2.19 to 2.21 Å. A 3-fold site of N is empty, 1.04 Å from the Al. Its largest moments, in μB, are 0.34 on B, 0.33 on B and 0.13 on Al.", "energy_eV": {"HSE06": 9.504}, "of_which_Kumagai_Oba_correction_eV": 0, "nearest_atoms": ["Al 0.45 0.27 0.00", "B -0.37 -1.76 0.22", "B -1.73 0.58 -0.22", "N 0.77 2.03 0.06", "N 2.14 -0.34 -0.06"]}, {"method": "HSE06", "charge": -1, "stable_for_fermi_levels_eV": [3.98, 5.55], "net_spin_μB": 0, "structure": "One Al lies 0.49 Å from a 3-fold site of B, with 2 N at 1.84 to 1.85 Å and 2 B at 2.10 to 2.12 Å.", "energy_eV": {"HSE06": 13.479}, "of_which_Kumagai_Oba_correction_eV": 0.331, "nearest_atoms": ["Al 0.00 0.00 0.00", "N 0.39 1.79 0.16", "N 1.75 -0.56 -0.15"], "next_state_found": {"method": "HSE06", "higher_by_eV": {"HSE06": 0.61}, "net_spin_μB": 0, "structure": "One Al lies 0.79 Å from a 3-fold site of B, with 2 N at 1.81 Å and 2 B at 2.22 to 2.25 Å. A 3-fold site of N is empty, 1.31 Å from the Al. Of the host's other atoms, these have drawn together: B–B from 2.50 to 2.00 Å."}}, {"method": "HSE06", "charge": -2, "stable_for_fermi_levels_eV": null, "net_spin_μB": 1, "structure": "One Al lies 0.54 Å from a 3-fold site of B, with 2 N at 1.87 to 1.88 Å and 2 B at 2.03 to 2.04 Å. Its largest moments, in μB, are 0.25 on B, 0.24 on B and 0.18 on Al.", "energy_eV": {"HSE06": 19.693}, "of_which_Kumagai_Oba_correction_eV": 1.308}], "search": {"charges_tried": [-3, -2, -1, 0, 1, 2, 3, 4, 5], "r2SCAN_relaxations_in_the_small_cell": 406, "r2SCAN_relaxations_in_the_main_cell": 36, "HSE06_relaxations": 13}, "host_crystal": {"lattice": "measured (Wyckoff, Crystal Structures, volume 1, 1963), with the atoms relaxed in r²SCAN", "primitive_cell_Å": ["2.5040 0.0000 0.0000", "-1.2520 2.1685 0.0000", "0.0000 0.0000 6.6610"], "atoms_Å": ["B 0.0000 1.4457 1.6652", "B 1.2520 0.7228 4.9958", "N 0.0000 1.4457 4.9958", "N 1.2520 0.7228 1.6652"], "static_permittivity_in_r2SCAN_xx_yy_zz": [6.2, 6.2, 3.1], "supercells": {"small": {"atoms": 96, "nearest_image_Å": 10}, "main": {"atoms": 168, "nearest_image_Å": 12.8, "matrix": [[-2, 3, -1], [-2, 3, 1], [5, 3, -1]], "k_point": [0.23, 0.27, 0.25]}, "large": {"atoms": 344, "nearest_image_Å": 15.9}}}, "notes_on_the_results": {"notes_with_values_in_HSE06_unless_they_name_another_method": ["Al_B–v_N(-1) has no site that counts as empty, since an atom has moved to within 1 Å of the vacancy's.", "Al_B(-2) has more electrons than such parts usually hold, near the conduction band, so some may be the host's own."]}, "run_times": ["search of many r²SCAN relaxations, four at a time, in the small cell, 13 runs (95 to 96 atoms): 473 to 1,079 s each on 16 vCPUs (AMD EPYC).", "r²SCAN relaxation, in the main cell, 37 runs: 33 to 216 s each on 8 vCPUs (AMD EPYC, Intel Xeon).", "HSE06 band edges, in the primitive cell (4 atoms): 6 s on 32 vCPUs (AMD EPYC).", "r²SCAN band edges, in the primitive cell, 2 runs (4 atoms): 7 s each on 32 vCPUs (AMD EPYC).", "HSE06 relaxation, in the main cell, 14 runs: 5 to 15 s each on one H100.", "r²SCAN relaxation, in the large cell, 4 runs: 4 to 7 s each on one H100.", "PBE0 relaxation, in the main cell, 4 runs: 5 to 9 s each on one H100.", "PBE0 band edges, in the primitive cell (4 atoms): 7 s on 32 vCPUs (AMD EPYC)."]}